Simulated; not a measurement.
{"formula": "Li2TaNbRu2Ge2", "space_group": "P-4m2", "property": "spin–orbit splittings at the band edges", "method": {"name": "r²SCAN with spin–orbit coupling", "program": "dft", "known_error": "In our tests on 11 semiconductors with no atom heavier than tellurium, r²SCAN's split-off energies were typically 5% under the measured ones (in Carrier and Wei, arXiv:cond-mat/0403409), while its gaps are usually too narrow, and its spin splittings have had only one test against measurement (Sakano et al., arXiv:1205.3005)."}, "notes": ["The bands, and so the gap, were made self-consistent with spin–orbit coupling, with no atom moved.", "The remaining notes are on the crystal's structure and ground state.", "In an intermetallic compound, boride, carbide or silicide of a transition metal, the gap in r²SCAN can be too wide as well as too narrow."], "values": {"r²SCAN_gap_without_the_coupling_eV": 0.64, "r²SCAN_gap_with_the_coupling_eV": 0.63, "valence_top_at": "R", "conduction_bottom_at": "M", "valence_spin_splitting_meV": 0, "valence_spin_splitting_coefficient_α_eV_Å": 0.06, "conduction_spin_splitting_meV": 0, "conduction_spin_splitting_coefficient_α_eV_Å": "under 0.05"}, "structure": {"cell": {"a": 4.3, "c": 6.081}, "sites": [["Li", "2g", 0, 0.5, 0.251], ["Ta", "1a", 0, 0, 0], ["Nb", "1c", 0.5, 0.5, 0.5], ["Ru", "2g", 0, 0.5, 0.7508], ["Ge", "1b", 0.5, 0.5, 0], ["Ge", "1d", 0, 0, 0.5]], "relaxed_in": "r²SCAN", "starting_structure": "a calculated one from the Open Quantum Materials Database"}, "ground_state": {"method": "r²SCAN", "program": "dft", "energy_above_hull_meV_per_atom": 0, "magnetic_order": "none"}, "notes_on_the_results": {"notes": ["Without the coupling, neither edge is a threefold level that lies clear of the other bands, so no split-off energy is given.", "Spins at the valence edge: the band's two branches lie within 1 meV of each other. Near R they part by 2αk, with a linear coefficient α of 0.06 eV Å along [1 0 0] and next to nothing across it. The spins keep mostly to one axis, along [0 1 0]. Their component along it makes up 100% of their squared length, with each direction of k weighted by its splitting squared. The points that are equivalent to it, or nearly, have other axes, and over them all the share is 50%. Rashba's pattern makes up 44% of the spins' squared length, with the same weights.", "Spins at the conduction edge: the band's two branches lie within 1 meV of each other. Near M they have no splitting that is linear in k, or one with a coefficient under 0.05 eV Å. The fit gives about 0.015, which is too small to be resolved here."]}, "run_times": {"this_property": ["r²SCAN+SOC single point with band energies (8 atoms, 150 k-points, with a search for the band edges over many further k-points): 19 s on 16 vCPUs (Intel Xeon)."]}}